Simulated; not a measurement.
{"formula": "Hf2Pd9Pt", "space_group": "P4/mmm", "property": "Bader charges", "method": {"name": "r²SCAN, with Bader's analysis of the density", "program": "our DFT code", "known_error": "In our tests on over 100 crystals, our DFT code's and VASP's mean charges of an element differed by 0.01 e in the median, and by about 0.3 e at most, in perchlorates, where our DFT code's match a calculation with all the electrons."}, "notes": ["Sites are numbered by element in the order of the structure's list, and are given only where an element's atoms differ by 0.05 e or more.", "A Bader charge is not an oxidation state: in a salt it's usually smaller, and in an alloy it also counts how the atoms share the space.", "Our own script averages the atoms' charges, and gives any maximum of the density on a bond between two like atoms of a non-metal or metalloid to those atoms.", "Electrons between the atoms, as in an electride, count as an atom's unless the density has a maximum there.", "The values leave out spin–orbit coupling."], "values": {"mean_charges_e": {"Hf": 1.85, "Pd": -0.38, "Pt": -0.31}, "charges_of_unlike_sites_e": {"Pd1": 0.01, "Pd2": -0.56, "Pd3": -0.54, "Pd4": -0.3}, "mean_basin_volumes_Å3": {"Hf": 12.2, "Pd": 16.1, "Pt": 17.9}}, "structure": {"cell": {"a": 3.964, "c": 11.889}, "sites": [["Hf", "2g", 0, 0, 0.3284], ["Pd", "1c", 0.5, 0.5, 0], ["Pd", "2e", 0, 0.5, 0.5], ["Pd", "2h", 0.5, 0.5, 0.3345], ["Pd", "4i", 0, 0.5, 0.1693], ["Pt", "1a", 0, 0, 0]], "relaxed_in": "r²SCAN", "starting_structure": "a calculated one from the Alexandria database"}, "ground_state": {"method": "r²SCAN", "program": "our DFT code", "energy_above_hull_meV_per_atom": 53, "magnetic_order": "none"}, "run_times": {"this_property": ["Our DFT code, r²SCAN single point with Bader charges (12 atoms, 486 k-points): 66 s on 4 vCPUs (Intel Xeon)."]}}